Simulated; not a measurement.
{"formula": "ZrTiO4", "space_group": "I4_1/a", "property": "phonon spectrum", "method": {"name": "harmonic phonons by finite displacements in r²SCAN", "program": "Our DFT code for the forces and phonopy 4.13 for the interpolation, with our own scripts for the force constants and sums", "known_error": "In our tests of r²SCAN, 11 of 136 crystals with a measured structure had an imaginary mode, and in 7 crystals whose lowest mode was at 20i to 73i cm⁻¹, VASP's lay within 9 cm⁻¹ of it."}, "notes": ["The force constants are from frozen waves at 10 distinct wavevectors, on a superlattice that is at least 14 Å across.", "The LO–TO splitting is from Born charges and ε∞ found by perturbation theory in our DFT code with r²SCAN.", "The optical frequencies at Γ are without the shift of the longitudinal modes.", "The zone's boundary is listed only where a wave doubles the cell.", "A negative frequency is an imaginary one.", "Wavevectors q are in the reciprocal axes of the conventional cell.", "The remaining notes are on the crystal's structure and ground state.", "In a wide-gap oxide of Ti, V, Nb, Ta, Mo or W, the gap in r²SCAN is typically 0 to 15% below the measured edge of absorption, by our tests."], "caution": "Some of these results are doubtful; see the notes after them.", "structure": {"origin_choice": 2, "cell": {"a": 4.961, "c": 10.485}, "sites": [["Zr", "4a", 0, 0.25, 0.125], ["Ti", "4b", 0, 0.25, 0.625], ["O", "16f", 0.1858, 0.0157, 0.2888]], "relaxed_in": "r²SCAN", "starting_structure": "a calculated one from the Alexandria database"}, "values": {"has_imaginary_modes": true, "most_imaginary_frequency_cm-1": -44, "most_imaginary_at": "q = (1/2, 0, 1/2)", "highest_frequency_cm-1": 840, "optical_frequencies_at_gamma_cm-1": [134, 137, 137, 152, 164, 164, 236, 249, 249, 256, 259, 274, 274, 295, 330, 373, 400, 400, 406, 406, 464, 464, 487, 514, 583, 583, 614, 625, 695, 695, 704, 738, 778], "highest_longitudinal_frequency_at_gamma_cm-1": 839, "frequencies_at_zone_boundary_cm-1": {"q = (1/2, 0, 1/2)": [-44, 115, 124, 160, 176, 189, 196, 212, 212, 227, 237, 241, 248, 263, 265, 290, 311, 358, 359, 380, 390, 407, 451, 459, 482, 500, 506, 542, 591, 607, 631, 675, 736, 759, 780, 833], "q = (0, 0, 1)": [38, 38, 93, 93, 131, 131, 155, 155, 209, 209, 213, 213, 260, 260, 293, 293, 321, 321, 371, 371, 432, 432, 465, 465, 478, 478, 558, 558, 596, 596, 696, 696, 737, 737, 765, 765], "q = (1/2, 1/2, 0)": [120, 120, 135, 135, 160, 160, 196, 196, 221, 221, 249, 249, 278, 278, 294, 294, 349, 349, 382, 382, 408, 408, 436, 436, 492, 492, 526, 526, 608, 608, 622, 622, 757, 757, 780, 780]}, "dispersion_cm-1": {"(ζ, 0, 0)": {"ζ = 0": [0, 0, 0, 134, 137, 152, 164, 164, 181, 236, 249, 249, 256, 259, 274, 295, 309, 330, 373, 400, 406, 406, 464, 464, 465, 487, 514, 583, 614, 625, 695, 695, 704, 738, 778, 839], "ζ = 1/3*": [-49, 60, 131, 166, 175, 177, 185, 209, 211, 218, 237, 248, 251, 265, 268, 274, 313, 335, 359, 382, 397, 424, 454, 469, 471, 490, 502, 568, 584, 617, 646, 689, 723, 764, 772, 839], "ζ = 1/2": [-43, 92, 117, 162, 177, 182, 190, 212, 225, 234, 239, 246, 249, 256, 275, 287, 300, 343, 368, 381, 385, 442, 444, 472, 472, 495, 496, 545, 588, 608, 631, 672, 737, 758, 783, 833], "ζ = 1": [38, 38, 93, 93, 131, 131, 155, 155, 209, 209, 213, 213, 260, 260, 293, 293, 321, 321, 371, 371, 432, 432, 465, 465, 478, 478, 558, 558, 596, 596, 696, 696, 737, 737, 765, 765]}, "(ζ, ζ, 0)": {"ζ = 0": [0, 0, 0, 134, 137, 152, 164, 164, 181, 236, 249, 249, 256, 259, 274, 295, 309, 330, 373, 400, 406, 406, 464, 464, 465, 487, 514, 583, 614, 625, 695, 695, 704, 738, 778, 839], "ζ = 1/4": [68, 90, 117, 137, 158, 180, 196, 204, 218, 224, 230, 239, 273, 277, 287, 289, 309, 337, 350, 385, 396, 413, 446, 466, 478, 494, 500, 571, 597, 615, 650, 674, 715, 766, 771, 829], "ζ = 1/2": [120, 120, 135, 135, 160, 160, 196, 196, 221, 221, 249, 249, 278, 278, 294, 294, 349, 349, 382, 382, 408, 408, 436, 436, 492, 492, 526, 526, 608, 608, 622, 622, 757, 757, 780, 780]}, "(0, 0, ζ)": {"ζ = 0": [0, 0, 0, 137, 137, 140, 152, 164, 164, 236, 249, 249, 259, 274, 274, 295, 323, 330, 373, 400, 400, 406, 406, 464, 464, 514, 570, 583, 583, 625, 695, 695, 704, 738, 754, 778], "ζ = 1/2": [36, 36, 112, 112, 112, 137, 146, 168, 168, 224, 224, 249, 257, 268, 268, 304, 320, 351, 376, 376, 381, 429, 429, 470, 470, 505, 562, 590, 590, 594, 696, 696, 719, 748, 750, 775], "ζ = 1": [38, 38, 93, 93, 131, 131, 155, 155, 209, 209, 213, 213, 260, 260, 293, 293, 321, 321, 371, 371, 432, 432, 465, 465, 478, 478, 558, 558, 596, 596, 696, 696, 737, 737, 765, 765]}}, "density_of_states": {"bin_width_cm-1": 50, "percent_of_modes": [1, 3, 7, 10, 12, 11, 5, 8, 7, 8, 4, 4, 6, 3, 2, 7, 2], "percent_imaginary": 0.6}, "mean_frequency_cm-1": null, "zero_point_energy_meV_per_atom": null, "vibrational_entropy_J_per_K_mol_atoms": null, "isochoric_heat_capacity_J_per_K_mol_atoms": null}, "measured": ["Measured on ZrTiO4 (alloy, Pbcn): highest zone-centre phonon 799 cm⁻¹ (Raman spectroscopy)."], "ground_state": {"method": "r²SCAN", "program": "our DFT code", "energy_above_hull_meV_per_atom": 13, "magnetic_order": "none"}, "notes_on_the_results": {"notes": ["There are imaginary modes at 2 of the 10 wavevectors that were calculated. The lowest calculated mode is 44i cm⁻¹ at q = (1/2, 0, 1/2). It has 44% of its kinetic energy on O, 28% on Ti and 27% on Zr. O moves furthest. So the crystal would distort at 0 K, unless zero-point motion prevents it. Heat can make such a structure stable, which harmonic phonons can't show. The interpolation between the waves goes down to 58i cm⁻¹, which may be its own error.", "The sums over the modes don't count as values, since they need every mode to be real. With every imaginary mode, which is 0.6% of all, taken as a real one of the same size, the sums over the zone give a mean frequency of 386 cm⁻¹, a zero-point energy of 71.9 meV per atom, and at 298 K an entropy of 17.7 and a heat capacity of 18.4 J/(K·mol of atoms).", "The dispersion's lines are in the reciprocal axes of the conventional cell, and run from Γ up to the wave that doubles the primitive cell. A point with * is interpolated, which is least sure for the lowest branches, and can make a real mode imaginary. At ζ = 0 the longitudinal modes have their shift for that direction. A mode with * that lies below the lowest calculated one may be the interpolation's own error. Here the interpolation may well make the lowest modes too soft.", "The remaining notes are on the crystal's structure and ground state.", "Another structure of this formula, one from Alexandria in space group P2/c, lies 8 meV per atom below the crystal."]}, "run_times": {"this_property": ["Our DFT code, r²SCAN single point, 11 runs (12 atoms, 128 k-points): 10 to 37 s each on 4 vCPUs (AMD EPYC), summing to 4.5 min.", "Our DFT code, r²SCAN single point, 5 runs (24 atoms, 64 k-points): 11 to 15 s each on 16 vCPUs (AMD EPYC), summing to 63 s.", "Our DFT code, r²SCAN single point, 82 runs: from 9 s (24 atoms, 64 k-points) to 80 s (48 atoms, 32 k-points) on 16 vCPUs, summing to 39 min.", "Our DFT code, r²SCAN DFPT permittivity and Born charges with their ground state (12 atoms, 75 k-points, further k-points of its own for the field's response): 7 s on 16 vCPUs (AMD EPYC).", "phonopy, phonon spectrum and thermal properties from given force constants (12 atoms): 7 s on 4 vCPUs (AMD EPYC).", "phonopy, phonon density of states from given force constants (12 atoms): 4 s on 4 vCPUs (AMD EPYC).", "phonopy, phonon dispersion from given force constants (12 atoms): 1 s on 4 vCPUs (AMD EPYC).", "Together these used 11 vCPU-hours."]}}